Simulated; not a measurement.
{"formula": "ZrPd6Zn", "space_group": "P4/mmm", "property": "orbital make-up of the electronic states", "method": {"name": "r²SCAN, with Löwdin's projections of the states", "program": "our DFT code", "known_error": "In our tests on 61 crystals, our DFT code and VASP agreed within 0.05 eV on a centre and 1 point on a share nine times in ten, but another choice of orbitals often changes a share by 10 to 60% of itself, and typically moves a centre by 0.1 eV, or by 0.3 for an early metal's d and 0.7 for a metal's p."}, "notes": ["Our DFT code projects the states on free atoms' orbitals, made orthogonal by Löwdin's method, and our own script averages over energy, so counts and shares are approximate.", "A shell's centre is the mean energy of the middle 80% of its filled states, over all its element's atoms, and its marks are the means around their 10% and 90% points. Its count includes its share of the bonds, so a formally empty shell has one too.", "In our tests against measurement (in arXiv:1505.05245 and arXiv:2007.11150), r²SCAN put the d states of Zn and Cd 1.6 to 3.2 eV too high.", "Energies are from the Fermi level, and states are counted down to −12 eV, or −17 for Zr 4d and Zn 3d. A shell may have gaps between its marks, so its centre is a mean and needn't be a level. Weight in a distant band can pull a mark far out, and the centre too.", "Densities of states are of both spins, and are converged to about 5%, except beside narrow peaks and in dips. Those at the Fermi level are averaged over about 0.1 eV, so beside a steep edge they take in its tail.", "The rest of the states lies in shells that aren't named, such as most elements' outer s, or in no orbital, as between the atoms. Most metals' empty p shells aren't projected on, so their neighbours' counts and shares take in part of that weight."], "values": {"filled_shells": {"Zr 4d": {"electrons_per_atom": 2.8, "centre_eV": -3.03, "lower_mark_eV": -4.8, "upper_mark_eV": -0.7}, "Pd 4d": {"electrons_per_atom": 9.4, "centre_eV": -2.75, "lower_mark_eV": -4.6, "upper_mark_eV": -0.9}, "Zn 3d": {"electrons_per_atom": 10.0, "centre_eV": -6.95, "lower_mark_eV": -7.0, "upper_mark_eV": -6.4}}, "states_at_the_fermi_level_per_eV_per_atom": 0.52, "mean_states_per_eV_per_atom_in_ranges_from_the_fermi_level": {"−1.5 to 0 eV": 1.13, "−0.3 to 0 eV": 0.79, "0 to 0.3 eV": 0.36, "0 to 1.5 eV": 0.22}, "shares_at_the_fermi_level_percent": {"Pd 4d": 70, "Zr 4d": 9, "the rest": 21}, "states_at_the_fermi_level_per_eV_per_atom_of_its_element": {"Zr 4d": 0.38, "Pd 4d": 0.49, "Zn 3d": 0.009}}, "structure": {"cell": {"a": 5.623, "c": 3.876}, "sites": [["Zr", "1a", 0, 0, 0], ["Pd", "2f", 0, 0.5, 0], ["Pd", "4k", 0.254, 0.254, 0.5], ["Zn", "1c", 0.5, 0.5, 0]], "relaxed_in": "r²SCAN", "starting_structure": "a calculated one from the Alexandria database"}, "ground_state": {"method": "r²SCAN", "program": "our DFT code", "energy_above_hull_meV_per_atom": 10, "magnetic_order": "none"}, "notes_on_the_results": {"notes": ["Within 1.5 eV of the Fermi level the density of states, per eV and atom and averaged over about 0.1 eV, is highest (1.76) at the lower end of that range. Within 1.5 eV of the Fermi level it is lowest (0.14) at +0.70 eV."]}, "run_times": {"this_property": ["Our DFT code, r²SCAN single point with density of states (8 atoms, 441 k-points, 2,448-point k-mesh for the density of states): 17 s on 16 vCPUs (AMD EPYC)."]}}